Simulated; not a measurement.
{"formula": "NiTi4S8", "space_group": "C2/m", "property": "surface energy and work function", "of": {"face": "(2 0 -1)", "terminations": ["4 S, with Ti at 1.33 Å beneath it as cut", "Ni, with 4 S at 1.42 Å beneath it as cut"]}, "method": {"name": "r²SCAN on a slab", "program": "dft", "known_error": "In our r²SCAN tests on four faces of Fe and Ni, work functions were 0.25 to 1.0 eV too low, and Fe's mean surface energy matched measurement; other magnets' are untested."}, "notes": ["The slab was started in the crystal's magnetic order, and no other was tried at the face.", "The surface stress is rough: in our test on one face of a metal, it went from 0.8 to 1.9 N/m with the mesh and the thickness.", "The moments are sizes, for each element's outermost atoms, however deep those lie. Each is within a sphere whose radius is about 0.4 of its atom's shortest bond, so a change in that bond at the face changes the value by that alone.", "The cut breaks 7.5 Ni–S (2.40 to 2.41 Å) and 2.5 Ni–Ti (2.95 Å) bonds per nm², for the two new faces together.", "The slab's two sides differ, so its energy and stress are their means, and any pair of numbers is in the order of the terminations.", "The slab is bare and stoichiometric. A learned potential (PET-OMat) chose its cut and starting positions, from which r²SCAN relaxed it, with its middle held. A reconstruction may have been missed, and no other thickness was tried.", "The remaining notes are on the crystal's structure and ground state.", "Without a U, r²SCAN can turn an insulating sulfide or selenide with moments into a metal, as r²SCAN did GaV₄S₈ in our tests, though most such metals had no gap in HSE06 either.", "r²SCAN can give a metal moments that are too large, or that the real one lacks, and can choose the wrong order."], "caution": "Some of these results are doubtful; see the notes after them.", "structure": {"cell": {"a": 11.407, "b": 6.83, "c": 8.161, "beta": 133.81}, "sites": [["Ni", "2a", 0, 0, 0], ["Ti", "4h", 0, 0.2586, 0.5], ["Ti", "4i", 0.2599, 0, 0.0029], ["S", "4i", 0.0334, 0, 0.3257], ["S", "4i", 0.4551, 0, 0.6643], ["S", "8j", 0.2067, 0.2446, 0.1669]], "relaxed_in": "r²SCAN", "starting_structure": "a calculated one from the Materials Project", "slab": {"atoms": 52, "thickness_A": 11.4, "surface_cell": {"a": 6.83, "b": 11.78, "gamma": 90.0}}}, "values": {"mean_surface_energy_J_per_m2": 0.32, "work_function_eV": [5.7, 4.63], "mean_tensile_surface_stress_averaged_over_directions_N_per_m": -0.6, "outer_atoms_move_out_from_slab_middle_A": [{"S": -0.02}, {"Ni": -0.62}], "moment_within_spheres_of_topmost_atoms_μB": [{"Ni": 1.01}, {"Ni": 0.02}], "their_moment_within_spheres_in_the_crystal_μB": [{"Ni": 0.98}, {"Ni": 0.98}]}, "ground_state": {"method": "r²SCAN", "program": "dft", "energy_above_hull_meV_per_atom": 0, "magnetic_order": "antiferromagnetic"}, "notes_on_the_results": {"notes": ["The atoms of so soft a crystal can stay where the learned potential left them, with forces under the limit, so the outer atoms' moves are unsure.", "Another cut of this face gives 0.31 J/m²."]}, "run_times": {"this_property": ["The learned potential PET-OMat, first guess at the structure, which DFT may not use (26 atoms): 11 s on 4 vCPUs (AMD EPYC).", "The learned potential PET-OMat, screening and relaxations of candidate slabs, 4 runs: from 1.8 min (at most 96 atoms, 1 face) to 3.9 min (at most 96 atoms, 6 faces) on 16 vCPUs, summing to 11 min.", "r²SCAN relaxation in a fixed cell, 5 runs (spin-polarised, cell with vacuum): from 85 s (26 atoms, 36 k-points, 6 steps) to 8.4 min (78 atoms, 18 k-points, 6 steps) on 16 vCPUs (AMD EPYC), summing to 25 min.", "r²SCAN single point, 7 runs (spin-polarised): from 1.7 min (26 atoms, 81 k-points, cell with vacuum) to 4.3 min (52 atoms, 40 k-points, cell with vacuum) on 16 vCPUs (AMD EPYC), summing to 21 min.", "r²SCAN single point (78 atoms, 32 k-points, spin-polarised, cell with vacuum): 5.8 min on 32 vCPUs (AMD EPYC).", "Together these used 18 vCPU-hours.", "These runs were for 5 cuts of its faces together."]}}